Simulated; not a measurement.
{"formula": "Y6Zn2Sb", "space_group": "Immm", "property": "orbital make-up of the electronic states", "method": {"name": "r²SCAN, with Löwdin's projections of the states", "program": "our DFT code", "known_error": "In our tests on 61 crystals, our DFT code and VASP agreed within 0.05 eV on a centre and 1 point on a share nine times in ten, but another choice of orbitals often changes a share by 10 to 60% of itself, and typically moves a centre by 0.1 eV, or by 0.3 for an early metal's d and 0.7 for a metal's p."}, "notes": ["Our DFT code projects the states on free atoms' orbitals, made orthogonal by Löwdin's method, and our own script averages over energy, so counts and shares are approximate.", "A shell's centre is the mean energy of the middle 80% of its filled states, over all its element's atoms, and its marks are the means around their 10% and 90% points. Its count includes its share of the bonds, so a formally empty shell has one too.", "In our tests against measurement (in arXiv:1505.05245 and arXiv:2007.11150), r²SCAN put the d states of Zn and Cd 1.6 to 3.2 eV too high.", "Energies are from the Fermi level, and states are counted down to −17 eV. A shell may have gaps between its marks, so its centre is a mean and needn't be a level. Weight in a distant band can pull a mark far out, and the centre too.", "Densities of states are of both spins, and are converged to about 5%, except beside narrow peaks and in dips. Those at the Fermi level are averaged over about 0.1 eV, so beside a steep edge they take in its tail.", "The rest of the states lies in shells that aren't named, such as most elements' outer s, or in no orbital, as between the atoms. Most metals' empty p shells aren't projected on, so their neighbours' counts and shares take in part of that weight.", "The d shell of Y is wide enough to take in part of the neighbours' states, so its weight in the filled states and at the Fermi level can be too high.", "These states are calculated without spin–orbit coupling, which would split Sb 5p."], "values": {"filled_shells": {"Y 4d": {"electrons_per_atom": 2.2, "centre_eV": -1.36, "lower_mark_eV": -4.3, "upper_mark_eV": -0.3}, "Zn 3d": {"electrons_per_atom": 9.9, "centre_eV": -7.18, "lower_mark_eV": -7.4, "upper_mark_eV": -7.0}, "Sb 5s": {"electrons_per_atom": 1.6, "centre_eV": -9.96, "lower_mark_eV": -10.1, "upper_mark_eV": -8.4}, "Sb 5p": {"electrons_per_atom": 3.9, "centre_eV": -3.24, "lower_mark_eV": -4.2, "upper_mark_eV": -1.6}}, "states_at_the_fermi_level_per_eV_per_atom": 0.6, "mean_states_per_eV_per_atom_in_ranges_from_the_fermi_level": {"−1.5 to 0 eV": 0.81, "−0.3 to 0 eV": 0.74, "0 to 0.3 eV": 0.89, "0 to 1.5 eV": 1.07}, "shares_at_the_fermi_level_percent": {"Y 4d": 82, "Sb 5p": 2, "Zn 3d": 1, "the rest": 15}, "states_at_the_fermi_level_per_eV_per_atom_of_its_element": {"Y 4d": 0.74, "Zn 3d": 0.015, "Sb 5s": 0.015, "Sb 5p": 0.12}}, "structure": {"cell": {"a": 9.663, "b": 9.361, "c": 10.966}, "sites": [["Y", "8l", 0, 0.1953, 0.18], ["Y", "8m", 0.2999, 0, 0.2234], ["Y", "8n", 0.3123, 0.2917, 0], ["Zn", "4e", 0.141, 0, 0], ["Zn", "4i", 0, 0, 0.383], ["Sb", "2b", 0, 0.5, 0.5], ["Sb", "2d", 0.5, 0, 0.5]], "relaxed_in": "r²SCAN", "starting_structure": "a calculated one from the Alexandria database"}, "ground_state": {"method": "r²SCAN", "program": "our DFT code", "energy_above_hull_meV_per_atom": 88, "magnetic_order": "none"}, "notes_on_the_results": {"notes": ["Within 1.5 eV of the Fermi level the density of states, per eV and atom and averaged over about 0.1 eV, is highest (1.39) at +0.45 eV. Within 1.5 eV of the Fermi level it is lowest (0.50) at −1.30 eV."]}, "run_times": {"this_property": ["Our DFT code, r²SCAN single point with density of states (18 atoms, 6×6×6 k-mesh, 10×10×10 k-mesh for the density of states): 2.6 min on 16 vCPUs (Intel Xeon)."]}}